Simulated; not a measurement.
{"formula": "Sr3Ac2UP6", "space_group": "C2/m", "property": "effective masses", "method": {"name": "r²SCAN+rVV10 without spin–orbit coupling or phonons, as the bare bands' conductivity masses, averaged over each edge's carriers at 300 K", "program": "The DFT code and BoltzTraP2 26.3.1"}, "notes": ["A carrier's mass is the harmonic mean over directions.", "The distance to the next band is the least at one k-point, among the states within 0.1 eV of the edge.", "A density-of-states mass gives the effective density of states at 300 K, and can lie under the conductivity mass where a band isn't parabolic.", "In reality an actinide's 5f bands are much changed by spin–orbit coupling and by correlation, which are left out, so the figures for any edge that is made of them are only a rough guide.", "Coordinates of k are in the reciprocal axes of the conventional cell.", "The remaining notes are on the crystal's structure and ground state.", "With spin–orbit coupling a gap in r²SCAN+rVV10 is usually too narrow, so it needn't be nearer the real one than the gap without."], "caution": "Some of these results are doubtful; see the notes after them.", "structure": {"cell": {"a": 7.491, "b": 12.955, "c": 7.444, "beta": 109.82}, "sites": [["Sr", "2a", 0, 0, 0], ["Sr", "4g", 0, 0.3307, 0], ["Ac", "4h", 0, 0.1664, 0.5], ["U", "2d", 0, 0.5, 0.5], ["P", "4i", 0.2789, 0, 0.7219], ["P", "8j", 0.2252, 0.3504, 0.7271]], "relaxed_in": "r²SCAN+rVV10", "starting_structure": "a calculated one from the Alexandria database"}, "values": {"electron_mass_mₑ": 14, "electron_masses_by_direction_mₑ": {"at 3° from [10−1]": 13, "along b": 14, "at 4° from [101]": 16}, "electron_density_of_states_mass_mₑ": 12, "effective_density_of_conduction_states_at_300_K_per_cm3": 1e+21, "conduction_bottom_at": "zone-boundary point k = (0, 1, 0.5)", "distance_to_the_next_conduction_band_eV": 0.11, "hole_mass_mₑ": 1.5, "hole_masses_by_direction_mₑ": {"along a": 1.1, "along b": 1.6, "normal to the ab plane": 2.7}, "hole_density_of_states_mass_mₑ": 3.7, "effective_density_of_valence_states_at_300_K_per_cm3": 1.8e+20, "valence_top_at": "zone-boundary point k = (0, 1, 0.5)", "distance_to_the_next_valence_band_eV": 0.16}, "ground_state": {"method": "r²SCAN+rVV10", "program": "dft", "energy_above_hull_meV_per_atom": 54, "magnetic_order": "none"}, "notes_on_the_results": {"notes": ["HSE06 puts the conduction bottom at zone-boundary point k = (0, 1, 0), so the electrons' masses may differ from these.", "The remaining notes are on the crystal's structure and ground state.", "At its size, the gap in r²SCAN+rVV10 is typically 20 to 40% too narrow, by our tests, and can be under half the real one."], "on_the_method": {"known_error": "We have no test on bands as narrow as its electrons', whose masses depend strongly on the functional, and whose real carriers often hop as small polarons."}}, "run_times": {"this_property": ["r²SCAN+rVV10 single point with band energies, 5 runs (12 atoms, 80 k-points): from 12 s (bands at 55 k-points) to 75 s (bands at 320 k-points) on 16 vCPUs, summing to 3.4 min.", "BoltzTraP2, band interpolation and Boltzmann transport (12 atoms, 11 bands, 568 irreducible k-points): 7 s on 4 vCPUs (AMD EPYC).", "Together these used 54 vCPU-minutes."]}}